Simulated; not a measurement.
{"formula": "ScHfCo2", "space_group": "Fm-3m", "property": "plasma frequency and Fermi velocity", "method": {"name": "r²SCAN", "program": "The DFT code and BoltzTraP2 26.3.1", "known_error": "In our tests on 28 metals, its plasma frequencies missed the measured ones by 13% in the median and were mostly too high, most of all in the magnets Fe and FeSn, at 1.7 and 2.6 times the measured."}, "notes": ["BoltzTraP2 interpolated the bands from 120 irreducible k-points. The sums over the Fermi surface are at 300 K, without spin–orbit coupling. The plasma frequency is Drude's, unscreened. All electrons are taken to have one mean free path λ, which isn't calculated. Correlations that make electrons heavier are left out.", "These are the figures of the magnetic order that is given, and can change much with that order.", "The remaining notes are on the crystal's structure and ground state.", "r²SCAN puts the magnetic metals Cr, Fe and Co too low in energy beside many of their compounds, so one that has been made can seem unstable, most of all where that element is among its competing phases.", "r²SCAN can give a metal moments that are too large, or that the real one lacks, and can choose the wrong order."], "structure": {"cell": {"a": 6.296}, "sites": [["Sc", "4a", 0, 0, 0], ["Hf", "4b", 0.5, 0.5, 0.5], ["Co", "8c", 0.25, 0.25, 0.25]], "relaxed_in": "r²SCAN", "starting_structure": "a calculated one from the Materials Project"}, "values": {"plasma_frequency_eV": 4.92, "rms_fermi_velocity_1e5_m_per_s": 6.29, "resistivity_times_mean_free_path_1e-16_ohm_m2": 13.0, "spin_polarisation_of_current_percent": 73}, "ground_state": {"method": "r²SCAN", "program": "dft", "energy_above_hull_meV_per_atom": 7, "magnetic_order": "ferromagnetic"}, "notes_on_the_results": {"notes": ["The mean plasma frequency is 4.57 eV for the majority spin and 1.80 eV for the minority spin, which add in squares. In these sums the two spins have 0.30 and 0.07 states per eV and atom, with root-mean-square velocities of 6.49 and 5.34 × 10⁵ m/s. With one relaxation time, the current's spin polarisation is 73%, in favour of the majority spin.", "The remaining notes are on the crystal's structure and ground state.", "The crystal lies 7 meV per atom above another structure of this formula, one from Alexandria in space group P4/mmm."]}, "run_times": {"this_property": ["r²SCAN single point with band energies, 2 runs (4 atoms, 15×15×15 k-mesh, spin-polarised): 23 s (bands at 56 k-points) and 26 s (bands at 120 k-points) on 4 vCPUs (AMD EPYC).", "r²SCAN single point with band energies (4 atoms, 15×15×15 k-mesh, bands at 320 k-points, spin-polarised): 13 s on 16 vCPUs (AMD EPYC).", "BoltzTraP2, band interpolation and Boltzmann transport, 2 runs (4 atoms, 6 bands): 11 s (56 irreducible k-points) and 11 s (120 irreducible k-points) on 4 vCPUs (Intel Xeon).", "Together these used 8.2 vCPU-minutes."]}}